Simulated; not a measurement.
{"guest": "F", "face": "Ti₅Si₃(0001)", "about": "F in place of Ti, from the face inwards. That bears on whether it gathers at the face of a growing film of Ti5Si3, or is buried in it. The face was cut from the crystal with a = 7.44, c = 5.10 Å, with Si and Ti outermost. In r²SCAN+rVV10 a thinner clean slab has a lower magnetic state, which isn't used.", "method": "Plane-wave PAW DFT in VASP 6.6.1, with its usual datasets at 450 eV. rev-vdW-DF2 made the structures, from the proposals of the learned potential PET-MAD. RPBE, BEEF-vdW and r²SCAN+rVV10 are single points on those, with all lengths scaled to each one's own lattice. The face is an ideal one, in a small cell with no other defect, and energies are electronic unless they say otherwise. The slab is Ti28Si18, 12.8 Å thick with its lowest 16 atoms held, in a cell of 0.48 nm² by 26.3 Å. Its k-mesh is 3×3 for structures and 5×5 for energies, which are extrapolated from a Gaussian smearing of 0.2 eV, and have a dipole correction. The slab's runs have no spin, and each state was tested for a magnet from one start in rev-vdW-DF2. Against rev-vdW-DF2's, lengths are +1.1% in RPBE, +0.2% in BEEF-vdW, +0.0% in r²SCAN+rVV10. The guest is counted from HF less ½ H2, in the gas, and the atom that it replaces from solid Ti, which needn't be in equilibrium with this compound.", "search": "One Ti atom was replaced in each of 4 of its planes, which belong to 2 unlike sublattices. Energies are compared within each. At each site, PET-MAD relaxed 32 starts up to 1.5 Å off the site, and DFT the lowest one or two that stayed within 2.4 Å of it and left the other atoms on theirs. Any structure in which whole planes of the film had slid was set aside, even if lower, since these values are for the unfaulted film. The guest may be lower between the atoms, on top of the face, or where a neighbour has filled the site, none of which is sought here, and nor is any barrier.", "known_errors": ["Our check against measurements, mostly quoted ones, had only lone atoms in pure metals, with no halogen and only two on a lattice site. It added the interstitials' zero-point energies. For the deepest H's energy against the enthalpy of solution in the bulk, in 14 cases (H), rev-vdW-DF2 was off by a mean 0.11 eV (24% of their mean size), and by 21% in the changes between them, which met our mark. The first figure is 42% in RPBE, 52% in BEEF-vdW and 23% in r²SCAN+rVV10. For the face's state against the deepest, beside the enthalpy of segregation, in 15 cases (C, S, Si and H), rev-vdW-DF2 was off by a mean 0.29 eV (23% of their mean size), and by 56% in the changes between them, which missed our mark. The first figure is 25% in RPBE, 25% in BEEF-vdW and 30% in r²SCAN+rVV10. Those on a lattice site were off by 0.70 eV (50%) and 0.75 eV (79%), against measurements that we had marked beforehand as weak.", "In random samples, the differences between a case's states and tops moved by a mean 0.01 eV (1% of their mean size) and at most 0.10 eV, in 174 cases, with two more k-points each way in rev-vdW-DF2. Lone atoms' formation energies then moved by a mean 0.01 eV (1% of their mean size) and at most 0.14 eV, in 171 cases. The Bader charges' grid wasn't tested.", "Our DFT code, a second code with its own datasets, differed on the energies between states and tops by a mean 0.02 eV (1% of their mean size) and at most 0.14 eV, in 122 cases, and in r²SCAN+rVV10 by a mean 0.02 eV (1% of their mean size) and at most 0.15 eV, in 122 cases. It didn't repeat the formation energies.", "On lattice sites, a larger slab moved those differences in rev-vdW-DF2 by a mean 0.11 eV (13% of their mean size) and at most 0.53 eV, in 18 cases, and the formation energies by a mean 0.09 eV (5% of their mean size) and at most 0.59 eV, in 20 cases.", "Between the atoms, a larger slab moved those differences in rev-vdW-DF2 by a mean 0.08 eV (4% of their mean size) and at most 0.37 eV, in 9 cases, and the formation energies by a mean 0.05 eV (4% of their mean size) and at most 0.20 eV, in 9 cases.", "With three times the starts, on the same potential, 1 of 119 states and 1 of 15 tops were new or over 0.05 eV lower."], "sites": [{"site_under_the_outermost_atoms_Å": 0.2, "sublattice": "A", "the_guest_lies": "beside or over the vacancy, rather than in it", "formation_energy_eV": {"rev-vdW-DF2": -0.59, "RPBE": -0.27, "BEEF-vdW": -0.52, "r²SCAN+rVV10": -0.61, "range": "0.34 eV, 68% of their mean size", "signs": "agree"}, "energy_over_that_at_5.1_Å_eV": {"rev-vdW-DF2": -2.07, "RPBE": -2.22, "BEEF-vdW": -2.22, "r²SCAN+rVV10": -2.1, "range": "0.15 eV, 7% of their mean size", "signs": "agree"}, "in_rev-vdW-DF2": {"move_off_the_site_Å": 2.04, "height_over_the_clean_face's_outermost_atoms_Å": 0.92, "nearest_neighbours_Å": {"Ti": [2.01, 2.01]}, "bader_charge_e": -0.74, "largest_move_of_a_film_atom_Å": 0.42, "it_and_its_neighbours_Å": "F 0.00 0.00 0.92; Ti -0.89 -1.45 -0.14; Ti -0.89 1.45 -0.14"}}, {"site_under_the_outermost_atoms_Å": 1.1, "sublattice": "B", "the_guest_lies": "beside or over the vacancy, rather than in it", "formation_energy_eV": {"rev-vdW-DF2": 1.25, "RPBE": 1.7, "BEEF-vdW": 1.44, "r²SCAN+rVV10": 1.45, "range": "0.45 eV, 31% of their mean size", "signs": "agree"}, "energy_over_that_at_3.8_Å_eV": {"rev-vdW-DF2": -2.16, "RPBE": -2.12, "BEEF-vdW": -2.2, "r²SCAN+rVV10": -2.15, "range": "0.08 eV, 4% of their mean size", "signs": "agree"}, "in_rev-vdW-DF2": {"move_off_the_site_Å": 1.96, "height_over_the_clean_face's_outermost_atoms_Å": 0.83, "nearest_neighbours_Å": {"Ti": [2.1, 2.1, 2.1]}, "bader_charge_e": -0.8, "largest_move_of_a_film_atom_Å": 1.16, "it_and_its_neighbours_Å": "F 0.00 0.00 0.83; Ti 1.77 -0.06 -0.30; Ti -0.94 -1.50 -0.30; Ti -0.83 1.56 -0.30"}}, {"site_under_the_outermost_atoms_Å": 3.8, "sublattice": "B", "the_guest_lies": "beside or over the vacancy, rather than in it", "formation_energy_eV": {"rev-vdW-DF2": 3.4, "RPBE": 3.82, "BEEF-vdW": 3.64, "r²SCAN+rVV10": 3.6, "range": "0.42 eV, 12% of their mean size", "signs": "agree"}, "in_rev-vdW-DF2": {"move_off_the_site_Å": 1.15, "height_over_the_clean_face's_outermost_atoms_Å": -4.19, "nearest_neighbours_Å": {"Ti": [2.1, 2.28, 2.29], "Si": [2.2, 2.47]}, "bader_charge_e": -0.85, "largest_move_of_a_film_atom_Å": 0.34, "it_and_its_neighbours_Å": "F 0.00 0.00 -4.19; Ti -0.95 1.59 -5.17; Si -1.46 -1.15 -5.38; Ti 0.92 -0.55 -6.20; Ti -1.74 -0.05 -2.70; Si 0.36 1.69 -2.42"}}, {"site_under_the_outermost_atoms_Å": 5.1, "sublattice": "A", "the_guest_lies": "beside or over the vacancy, rather than in it", "formation_energy_eV": {"rev-vdW-DF2": 1.48, "RPBE": 1.96, "BEEF-vdW": 1.7, "r²SCAN+rVV10": 1.49, "range": "0.48 eV, 29% of their mean size", "signs": "agree"}, "in_rev-vdW-DF2": {"move_off_the_site_Å": 2.32, "height_over_the_clean_face's_outermost_atoms_Å": -3.76, "nearest_neighbours_Å": {"Ti": [2.17, 2.23, 2.23, 2.29, 2.29]}, "bader_charge_e": -0.84, "largest_move_of_a_film_atom_Å": 0.13, "it_and_its_neighbours_Å": "F 0.00 0.00 -3.76; Ti -1.81 0.00 -2.56; Ti 0.97 1.58 -2.52; Ti 0.97 -1.58 -2.52; Ti -0.90 -1.60 -5.14; Ti -0.90 1.60 -5.14"}}], "doubts": ["Some of these results are doubtful; see the notes after them."], "notes_on_the_results": {"doubts": ["The state at 1.1 Å has a whole plane of the film shifted sideways by 0.3 Å, so its energy may depend on the slab's size.", "The state at 1.1 Å isn't the lowest that was found. A structure with the guest over 2.4 Å from the site lies 1.01 eV lower, in rev-vdW-DF2 on the structures' mesh, and such structures weren't sought for themselves."]}, "run_times": ["rev-vdW-DF2 single points on a crystal at several volumes in VASP, 2 runs (2 to 16 atoms): 539 to 1,258 s each on 16 vCPUs (AMD EPYC, Intel Xeon).", "RPBE single points on a crystal at several volumes in VASP, 2 runs (2 to 16 atoms): 63 to 595 s each on 16 vCPUs (AMD EPYC).", "BEEF-vdW single points on a crystal at several volumes in VASP, 2 runs (2 to 16 atoms): 542 to 1,285 s each on 16 vCPUs (AMD EPYC, Intel Xeon).", "r²SCAN+rVV10 single points on a crystal at several volumes in VASP, 2 runs (2 to 16 atoms): 160 to 1,272 s each on 16 vCPUs (AMD EPYC, Intel Xeon).", "a search with the learned potential PET-MAD, 5 runs (46 atoms): 36 to 130 s each on 16 vCPUs (AMD EPYC, Intel Xeon).", "rev-vdW-DF2 relaxation of a slab in VASP, with the learned potential PET-MAD choosing the steps, 9 runs (46 atoms): 704 to 1,072 s each on 16 vCPUs (AMD EPYC, Intel Xeon).", "rev-vdW-DF2 single point on a slab in VASP, with Bader's charges by critic2, 7 runs (46 atoms): 506 to 1,152 s each on 16 vCPUs (AMD EPYC, Intel Xeon).", "RPBE, BEEF-vdW and r²SCAN+rVV10 single points on a slab in VASP, 5 runs (46 atoms): 2,838 to 5,094 s each on 16 vCPUs (AMD EPYC).", "rev-vdW-DF2 test for spin in VASP, 5 runs (46 atoms): 1,876 to 6,545 s each on 16 vCPUs (AMD EPYC, Intel Xeon).", "rev-vdW-DF2 relaxation of a molecule, and its single points in four functionals, in VASP, 2 runs (2 atoms): 132 to 278 s each on 16 vCPUs (AMD EPYC, Intel Xeon)."]}